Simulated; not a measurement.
{"material": "amorphous SiO₂/largely crystalline HfO₂ with an oxide layer of 50% Nb and 50% Ta", "family": "dipole layers between amorphous silica and largely crystalline hafnia", "design": {"dopant": "Nb", "codopant": "Ta", "share": 50}, "added_cations_1e14_per_cm2": {"Nb": 3.63, "Ta": 3.63}, "method": "Learned potentials made this structure. NEP89 quenched the two films, and PET-MAD relaxed them, and then, with every mass set to 25 u, melted the middle of the stack at 5000 K, held it at 3200 K for 4.5 ps, cooled it to 1400 K in 9 ps and then to 100 K, and relaxed it. r²SCAN at 500 eV (PAW, Γ point, dipole correction) then relaxed it for up to 12 steps, towards 0.12 eV/Å. Atoms tagged 0 stayed where the potentials put them, and those tagged 2 moved as one body. The undoped stacks' and crystalline oxides' values were calculated beforehand in the DFT code, with the same PAW files. A threshold shift is the vacuum step of a blank, which is the same stack with a layer of HfO₂, less this stack's.", "check_against_measurements": "This method missed its check: for six elements, differences between mean shifts were 0.32 V off, where 0.25 was allowed and predicting no change gives 0.44. That supports a large change's direction, and not its size. The other quantities are unchecked. No measured shift was compared for Nb.", "limits": "There is no silicon channel, gate metal or fixed charge, and the layer was put at the interface by hand. The potentials have no explicit long-range electrostatics. PET-MAD's energies favour large dipoles more than r²SCAN's do, so it probably exaggerates differences between layers. The slab's free faces can set its gap. The melt's height is fixed by an assumed volume for each oxide, which the added thickness mostly repeats.", "note": "This is one small glass. Its step scatters from glass to glass by 0.6 to 1.2 V, depending on the layer, so only the mean of many is a prediction. A state's shares are as the DFT code divides it among the atoms, and another division would give other shares.", "zero_of_the_shifts": "The blank only adds HfO₂ to HfO₂, which should shift nothing, yet its vacuum step lies 0.26 ± 0.05 V from that of the stack with no layer, for an unknown cause. So the zero of these shifts is unsure by about that much, and those from the blank were mostly more negative than the measured ones. This layer's mean shift is negative from the blank and positive from the stack with no layer, so the calculation doesn't show which way it moves a threshold.", "threshold_shift_of_all_cells_V": {"mean": -0.201, "standard_error": 0.067, "cells": 128, "mean_from_the_stack_with_no_layer": 0.063}, "r2SCAN": {"vacuum_step_hafnia_less_silica_eV": -1.272, "slab_gap_eV": 3.07, "highest_filled_state_shares": {"O": 0.96, "Si": 0.0, "Hf": 0.02, "Nb": 0.01, "Ta": 0.01}, "lowest_empty_state_shares": {"O": 0.35, "Si": 0.02, "Hf": 0.04, "Nb": 0.58, "Ta": 0.01}, "threshold_shift_V": -0.321, "largest_force_left_eV_per_angstrom": 0.075, "dopants": {"Nb": {"effective_coordination_number": 4.17, "oxygen_bond_angstrom": 1.88, "share_of_its_oxygens_on_Si": 0.35, "share_of_its_oxygens_on_Hf": 0.24}, "Ta": {"effective_coordination_number": 4.91, "oxygen_bond_angstrom": 1.937, "share_of_its_oxygens_on_Si": 0.16, "share_of_its_oxygens_on_Hf": 0.42}}, "Si_O_Si_bridges": 43, "oxygens_on_one_Si": 10, "O_O_bonds": 0}, "structure_from_the_learned_potentials": {"cell_angstrom": [10.5, 10.5, 30.0], "elements": "O O O Si O O Si O O Si Si Si O O Si Si O Si O Si O Si Si Si O O Si O Si O O O Si Si O O Si O O Si O O Si O O O O O O O O O O Si O Si Si O O Si O O O O O O O O Si O O O O O O O Hf Hf Hf Hf Hf Hf O Hf O Hf O O O O Hf O Hf O O O Hf O O Hf O O O O O O Hf Hf O O O O Hf Hf O O O O O O O O O O Hf O O O O O Hf Hf Hf Hf O Hf O Hf O O O O O Hf O O O O O O O Nb Nb O O Nb O Ta O O O Ta Ta O O Ta O O Nb O O O", "tags": "1001000010000011101111011111001000101000010000101111001100011000011101012112222121111112122211222211221111112121212121112122212122112222121212211111111111111111111111111111", "positions_angstrom": [[1.534, 6.988, 11.444], [1.394, 6.51, 7.519], [8.62, 4.161, 5.261], [0.193, 6.187, 10.898], [8.257, 10.079, 8.801], [5.277, 7.773, 5.733], [3.845, 8.242, 6.301], [9.301, 0.424, 6.7], [6.835, 0.288, 10.856], [4.896, 7.31, 9.012], [1.675, 0.043, 8.887], [8.517, 4.153, 8.389], [9.757, 8.275, 7.433], [2.667, 0.768, 7.85], [7.081, 9.409, 9.99], [7.038, 3.996, 10.783], [6.672, 0.892, 13.42], [6.628, 7.547, 6.587], [4.071, 6.474, 10.119], [2.978, 9.766, 16.244], [3.896, 2.263, 9.803], [6.372, 7.45, 14.495], [4.367, 3.67, 6.304], [6.202, 1.324, 11.947], [7.744, 8.152, 10.862], [3.041, 4.983, 12.041], [1.7, 3.991, 11.998], [9.366, 6.325, 11.819], [2.022, 5.938, 6.136], [6.277, 7.185, 8.154], [6.841, 7.286, 16.076], [3.202, 4.806, 6.17], [3.911, 0.792, 6.839], [8.727, 9.536, 7.351], [6.355, 3.022, 9.634], [3.847, 7.892, 7.905], [7.804, 6.79, 11.781], [3.892, 2.138, 5.881], [4.679, 3.568, 7.893], [0.535, 7.675, 8.239], [0.061, 2.708, 6.43], [0.789, 4.007, 13.325], [7.195, 4.681, 5.932], [7.486, 8.92, 6.519], [1.434, 8.998, 8.483], [0.747, 5.16, 5.419], [0.984, 9.647, 12.447], [3.81, 9.864, 6.058], [10.384, 6.949, 9.522], [6.85, 2.866, 11.952], [7.409, 7.133, 13.324], [2.863, 9.897, 14.634], [7.202, 4.192, 7.47], [10.064, 4.243, 6.081], [6.763, 5.516, 11.418], [3.134, 6.521, 11.503], [5.148, 2.332, 8.822], [7.341, 6.294, 5.87], [0.371, 0.977, 8.686], [3.232, 1.472, 11.013], [2.399, 0.222, 10.355], [2.702, 7.331, 5.547], [9.688, 4.899, 7.532], [8.979, 2.593, 8.506], [5.714, 4.137, 5.454], [3.588, 7.727, 12.47], [2.196, 2.477, 11.738], [8.347, 4.533, 9.937], [9.943, 1.676, 7.554], [5.566, 8.761, 9.725], [5.21, 1.019, 7.835], [4.561, 1.154, 11.934], [10.039, 0.779, 24.739], [1.082, 4.542, 19.229], [3.052, 0.506, 17.251], [1.29, 3.172, 22.723], [3.042, 4.589, 23.204], [1.289, 1.927, 24.31], [8.295, 7.171, 24.314], [9.954, 6.024, 18.625], [6.542, 4.59, 23.203], [8.358, 3.083, 20.58], [10.007, 7.362, 17.056], [8.351, 8.2, 20.612], [4.173, 3.559, 15.194], [2.88, 5.452, 18.982], [4.883, 9.632, 19.112], [8.301, 8.421, 22.731], [9.376, 3.477, 15.814], [1.291, 5.7, 22.923], [10.042, 9.836, 23.217], [1.293, 8.421, 22.73], [3.179, 0.311, 19.232], [6.672, 10.04, 17.221], [10.045, 8.468, 24.693], [3.041, 8.47, 24.687], [8.291, 1.924, 24.309], [3.039, 3.222, 24.679], [3.0, 4.311, 21.069], [6.687, 5.644, 19.462], [10.04, 3.22, 24.684], [4.79, 0.451, 22.92], [1.321, 9.888, 19.23], [10.064, 9.518, 21.077], [6.572, 7.02, 20.956], [10.079, 7.06, 20.472], [4.829, 8.185, 20.641], [1.216, 3.225, 20.679], [4.793, 5.704, 22.916], [3.153, 6.336, 17.109], [6.538, 3.221, 24.674], [4.86, 4.731, 19.451], [3.039, 9.838, 23.213], [6.576, 0.439, 19.441], [3.046, 6.027, 24.732], [6.694, 4.328, 21.062], [8.293, 0.448, 22.924], [9.968, 4.251, 21.187], [8.288, 9.697, 19.231], [10.185, 1.269, 17.54], [3.04, 0.781, 24.735], [5.383, 7.203, 18.735], [1.288, 0.449, 22.926], [4.788, 3.177, 22.72], [6.54, 9.838, 23.212], [3.164, 7.026, 20.445], [6.542, 6.027, 24.731], [8.18, 1.721, 18.938], [8.296, 3.172, 22.722], [8.293, 5.7, 22.92], [9.976, 0.307, 19.276], [4.737, 3.066, 20.565], [4.789, 1.927, 24.304], [4.794, 7.174, 24.31], [10.041, 6.026, 24.736], [10.042, 4.587, 23.208], [10.206, 1.828, 20.514], [1.292, 7.172, 24.315], [2.177, 5.456, 15.07], [6.544, 8.469, 24.684], [3.127, 9.548, 21.021], [4.792, 8.426, 22.728], [6.538, 0.781, 24.733], [1.341, 8.217, 20.48], [1.004, 7.658, 14.56], [5.052, 6.501, 14.422], [1.365, 7.006, 18.728], [5.394, 4.865, 16.876], [6.529, 9.606, 21.06], [6.082, 9.053, 14.497], [4.331, 8.797, 16.482], [0.744, 3.958, 15.268], [4.052, 5.372, 15.59], [5.078, 1.257, 15.776], [1.816, 8.806, 16.771], [5.884, 8.349, 17.322], [6.807, 2.766, 17.06], [8.635, 2.184, 16.903], [8.086, 7.036, 18.867], [8.407, 4.484, 19.029], [2.875, 1.898, 20.38], [1.22, 7.03, 16.402], [4.839, 2.932, 16.959], [0.739, 4.647, 10.823], [1.6, 2.556, 15.685], [6.486, 0.291, 15.163], [3.324, 3.623, 17.834], [4.961, 1.759, 18.81], [2.051, 8.68, 13.358], [6.497, 1.862, 20.845], [0.508, 5.178, 16.872], [8.231, 0.877, 15.614]]}, "structure_after_r2SCAN": {"cell_angstrom": [10.5, 10.5, 30.0], "elements": "O O O Si O O Si O O Si Si Si O O Si Si O Si O Si O Si Si Si O O Si O Si O O O Si Si O O Si O O Si O O Si O O O O O O O O O O Si O Si Si O O Si O O O O O O O O Si O O O O O O O Hf Hf Hf Hf Hf Hf O Hf O Hf O O O O Hf O Hf O O O Hf O O Hf O O O O O O Hf Hf O O O O Hf Hf O O O O O O O O O O Hf O O O O O Hf Hf Hf Hf O Hf O Hf O O O O O Hf O O O O O O O Nb Nb O O Nb O Ta O O O Ta Ta O O Ta O O Nb O O O", "tags": "1001000010000011101111011111001000101000010000101111001100011000011101012112222121111112122211222211221111112121212121112122212122112222121212211111111111111111111111111111", "positions_angstrom": [[1.688, 6.89, 11.366], [1.394, 6.51, 7.519], [8.62, 4.161, 5.261], [0.326, 6.113, 10.879], [8.257, 10.079, 8.801], [5.277, 7.773, 5.733], [3.845, 8.242, 6.301], [9.301, 0.424, 6.7], [6.912, 0.192, 10.94], [4.896, 7.31, 9.012], [1.675, 0.043, 8.887], [8.517, 4.153, 8.389], [9.757, 8.275, 7.433], [2.667, 0.768, 7.85], [7.115, 9.355, 10.008], [7.075, 3.936, 10.81], [6.728, 0.82, 13.503], [6.628, 7.547, 6.587], [4.152, 6.403, 10.1], [3.507, 9.441, 16.491], [3.913, 2.226, 9.819], [6.756, 7.255, 14.568], [4.367, 3.67, 6.304], [6.262, 1.237, 12.009], [7.793, 8.062, 10.819], [3.168, 4.864, 12.008], [1.814, 3.911, 12.054], [9.488, 6.251, 11.769], [2.022, 5.938, 6.136], [6.277, 7.185, 8.154], [7.342, 7.047, 16.093], [3.202, 4.806, 6.17], [3.911, 0.792, 6.839], [8.727, 9.536, 7.351], [6.351, 3.016, 9.649], [3.847, 7.892, 7.905], [7.931, 6.709, 11.746], [3.892, 2.138, 5.881], [4.679, 3.568, 7.893], [0.535, 7.675, 8.239], [0.061, 2.708, 6.43], [1.058, 3.947, 13.481], [7.195, 4.681, 5.932], [7.486, 8.92, 6.519], [1.434, 8.998, 8.483], [0.747, 5.16, 5.419], [1.35, 9.446, 12.789], [3.81, 9.864, 6.058], [10.452, 6.892, 9.52], [6.913, 2.776, 11.959], [7.702, 7.048, 13.314], [3.351, 9.66, 14.899], [7.202, 4.192, 7.47], [10.064, 4.243, 6.081], [6.838, 5.448, 11.475], [3.254, 6.406, 11.499], [5.148, 2.332, 8.822], [7.341, 6.294, 5.87], [0.371, 0.977, 8.686], [3.282, 1.398, 11.026], [2.403, 0.184, 10.356], [2.702, 7.331, 5.547], [9.688, 4.899, 7.532], [8.979, 2.593, 8.506], [5.714, 4.137, 5.454], [3.796, 7.516, 12.533], [2.258, 2.384, 11.786], [8.363, 4.501, 9.943], [9.943, 1.676, 7.554], [5.581, 8.744, 9.749], [5.21, 1.019, 7.835], [4.623, 1.066, 11.932], [10.843, 0.253, 24.902], [1.868, 4.095, 19.439], [3.561, 0.137, 17.549], [2.093, 2.646, 22.886], [3.846, 4.063, 23.368], [2.093, 1.4, 24.474], [9.099, 6.645, 24.477], [10.738, 5.506, 18.851], [7.345, 4.064, 23.367], [9.159, 2.582, 20.703], [10.693, 6.843, 17.277], [9.136, 7.719, 20.785], [4.807, 3.163, 15.328], [3.648, 4.993, 19.13], [5.647, 9.186, 19.263], [9.105, 7.894, 22.895], [10.067, 2.937, 16.071], [2.095, 5.174, 23.087], [10.846, 9.309, 23.38], [2.097, 7.895, 22.894], [3.945, -0.147, 19.471], [7.33, 9.722, 17.334], [10.849, 7.942, 24.857], [3.845, 7.943, 24.85], [9.094, 1.398, 24.472], [3.843, 2.696, 24.842], [3.817, 3.837, 21.215], [7.469, 5.184, 19.636], [10.844, 2.694, 24.848], [5.594, -0.075, 23.084], [2.102, 9.393, 19.452], [10.819, 9.036, 21.222], [7.339, 6.518, 21.149], [10.891, 6.572, 20.688], [5.639, 7.708, 20.8], [2.023, 2.732, 20.847], [5.596, 5.178, 23.079], [3.877, 5.914, 17.247], [7.342, 2.695, 24.838], [5.66, 4.245, 19.545], [3.843, 9.312, 23.376], [7.352, -0.021, 19.579], [3.85, 5.501, 24.896], [7.466, 3.825, 21.212], [9.097, -0.079, 23.088], [10.759, 3.722, 21.352], [9.035, 9.195, 19.367], [10.759, 0.441, 17.459], [3.844, 0.255, 24.898], [6.24, 6.807, 18.868], [2.092, -0.077, 23.089], [5.592, 2.651, 22.884], [7.344, 9.312, 23.376], [3.972, 6.555, 20.578], [7.346, 5.501, 24.895], [8.944, 1.237, 19.008], [9.1, 2.646, 22.886], [9.097, 5.174, 23.084], [10.743, -0.234, 19.331], [5.553, 2.613, 20.722], [5.593, 1.401, 24.468], [5.598, 6.647, 24.474], [10.845, 5.499, 24.9], [10.846, 4.061, 23.372], [11.039, 1.364, 20.466], [2.096, 6.646, 24.478], [2.806, 5.071, 15.203], [7.347, 7.943, 24.848], [3.935, 9.053, 21.205], [5.596, 7.9, 22.892], [7.342, 0.254, 24.896], [2.128, 7.72, 20.659], [1.572, 7.285, 14.777], [5.483, 6.255, 14.512], [2.132, 6.536, 18.887], [6.084, 4.45, 16.942], [7.312, 9.112, 21.209], [6.445, 8.859, 14.597], [4.895, 8.51, 16.7], [1.323, 3.6, 15.38], [4.682, 4.976, 15.696], [5.502, 0.854, 16.034], [2.418, 8.382, 16.982], [6.485, 8.059, 17.461], [7.474, 2.205, 17.097], [9.282, 1.524, 16.926], [8.918, 6.518, 19.119], [9.169, 3.99, 19.212], [3.674, 1.418, 20.622], [1.896, 6.592, 16.587], [5.516, 2.555, 17.107], [0.802, 4.543, 10.91], [2.255, 2.194, 15.545], [6.924, 0.075, 15.19], [3.996, 3.183, 18.006], [5.71, 1.327, 18.998], [2.474, 8.491, 13.64], [7.327, 1.369, 20.994], [1.254, 4.692, 17.07], [8.765, 0.452, 15.442]]}, "run_times": ["melt and quench of 2 cells with the learned potential PET-MAD, 64 runs (172 atoms): 2,566 to 5,999 s each on 4 vCPUs (AMD EPYC, Intel Xeon).", "r²SCAN relaxation, 128 runs (172 atoms): 135 to 1,030 s each on 16 vCPUs (AMD EPYC, Intel Xeon).", "HSE06 single point, 4 runs (172 atoms): 442 to 1,088 s each on 16 vCPUs (AMD EPYC, Intel Xeon)."]}